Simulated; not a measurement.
{"material": "amorphous SrTiO₃", "defect": "Ta in place of Ti", "method": "These results are calculated by density functional theory, in the hybrid HSE06 unless a key names another functional. The film is modelled by 6 periodic cells, with no surface, which were chosen from 8 for a low energy and a wide gap. First the learned potential PET-MAD-S 1.6 quenched them from the melt at about 60 K/ps, with springs to keep hot anions from pairing. r²SCAN then aged each by keeping whichever of over 100 local disturbances lowered it, and r²SCAN+rVV10 relaxed it to zero stress. Plain r²SCAN then relaxed its atoms once more. Each site is a random Ti atom of a cell. The film only relaxes about the defect, and isn't melted or annealed with it, so an impurity that was there during growth may be bonded otherwise. Our plane-wave PAW DFT code relaxed each charge at fixed volume and spin, first in r²SCAN (500 eV) from distorted starts and from the neighbouring charges' structures, and then in HSE06 (450 eV) from the best of those, at Γ. Spin–orbit coupling and zero-point motion are left out. Charged cells have Kumagai and Oba's correction, and vertical levels that of Gake et al., both in our own code, with the film's dielectric constants from perturbation theory in r²SCAN, at Γ in one to three of its cells.", "known_error": "In our tests, mostly on vacancies, H and main-group guests in oxides and nitrides, a site's thermodynamic level in HSE06 moved by 0.05 eV in VASP at the same structures (root mean square), by 0.2 in a cell four times as large, and by 0.2 with 60% more starts, which moved a mean of six sites by 0.1. Most hardly moved, and a few by 1 eV or more. Those starts moved HSE06's vertical levels by 0.4 eV, and formation energies in both HSE06 and r²SCAN by 0.2, apart from two sites in Si₃N₄. Where we compared them, HSE06's gaps of such cells lay from about 1.5 eV under measured ones (SiO₂ and AlN) to about 1 over (Nb₂O₅), so whether a level near an edge is in a real film's gap isn't settled.", "check_against_measurements": "In HSE06, eleven vertical levels in amorphous oxides were 0.9 eV from measured absorption, photoemission and detrapping energies (root mean square), which misses our bar of 0.6, though an absorption also has the attraction that these leave out. The error in a change was 1.2 eV, against 2.1 for predicting none. HSE06's thermodynamic levels in two silicate glasses failed against redox potentials in melts: under 80% of pairs were in order, and changes were worse than predicting none. A melt compensates each charge and these cells don't, and the errors follow the defect's charge, by about 1 eV for each unit.", "definitions": "A level is the Fermi level at which two relaxed charges are equal in energy, whatever barrier lies between them. A vertical level keeps the atoms of its first charge, and has no attraction between electron and hole. Each method's edges are its own highest filled and lowest empty levels of the same cell with nothing added. They can be tail states, and they and the film's own traps can lie on the miscoordinated atoms that a fast quench leaves. U is the level at which a charge gains an electron less that at which it loses one. It is given only at sites where every carrier is on or beside the defect, and the spin on the Ta changes in both steps with no bond between anions made or broken, so its mean needn't be the difference of the mean levels. A carrier counts as spread if under about half of it lies in a sphere of 15 atoms' volume. So small a cell can't hold a shallow, hydrogen-like state. A state with no unpaired electron is spin-restricted. Each method has its own state of each charge, which is the lowest that it found, except that one with a spread carrier has to be 0.7 eV lower to count, and one with a carrier trapped elsewhere 0.5 eV. Charges that weren't tried can be lower, as the film itself can trap further carriers. A bond is any contact within 0.45 Å of the covalent radii's sum that no third atom bridges at over 80°. Formation energies have the Fermi level at the method's own valence edge, and exchange atoms with bcc Ta and ω-Ti. They leave out what the glass itself gained, where undoing the defect shows a gain. If the Ta held all the change, its formal valence would be the charge plus 4. An atom's spin or share is that in its Voronoi cell.", "charges_tried": ["+1", "0", "−1"], "site": "3 of 6", "place_angstrom": [0.38, 0.63, 0.08], "bonds_of_the_Ti_that_was_there_in_r2scan": "O at 1.86, O at 1.89, O at 1.95, O at 1.97, O at 2.18, O at 2.21 Å", "the_host_cells_atoms_by_number_of_bonds_in_r2scan": {"O": {"3": 5, "4": 50, "5": 7, "6": 1}, "Sr": {"6": 7, "7": 8, "8": 5, "9": 1}, "Ti": {"4": 3, "5": 11, "6": 7}}, "structure_before_relaxing_made_from_the_r2scan_host": {"lattice_angstrom": [[11.276, 0.061, 0.362], [0.058, 11.04, -0.125], [0.376, -0.13, 12.025]], "positions_angstrom": {"O1": [2.14, 9.88, 2.9], "O2": [3.63, 4.56, 11.23], "O3": [3.22, 4.97, 8.41], "O4": [2.1, 11.0, 0.43], "O5": [11.29, 9.67, 11.74], "O6": [5.73, 1.64, 10.66], "O7": [7.1, 1.14, 0.83], "O8": [6.98, 6.11, 3.68], "O9": [2.59, 9.4, 5.46], "O10": [4.28, 10.55, 9.58], "O11": [4.63, 5.08, 3.17], "O12": [5.54, 3.71, 0.81], "O13": [1.53, 6.75, 10.02], "O14": [5.35, 9.68, 12.7], "O15": [8.97, 7.04, 8.96], "O16": [0.37, 9.31, 8.55], "O17": [8.07, 4.92, 1.52], "O18": [10.39, 0.98, 8.86], "O19": [9.94, 7.05, 2.75], "O20": [-0.15, 11.78, 5.2], "O21": [0.63, 2.52, 0.6], "O22": [6.67, 8.73, 8.62], "O23": [0.37, 2.01, 3.26], "O24": [2.42, 8.28, 0.55], "O25": [10.29, 5.78, 11.93], "O26": [4.2, 2.72, 5.02], "O27": [6.93, 2.51, 6.36], "O28": [7.71, 4.92, 7.4], "O29": [10.54, 0.25, 1.98], "O30": [6.43, 3.23, 3.22], "O31": [10.13, 1.13, 11.49], "O32": [0.64, 5.27, 1.4], "O33": [10.93, 3.56, 9.68], "O34": [10.04, 6.41, 5.45], "O35": [6.11, 11.62, 7.82], "O36": [1.06, 6.45, 7.1], "O37": [7.2, 9.19, 2.48], "O38": [3.29, 2.39, 9.82], "O39": [5.06, 2.98, 8.04], "O40": [6.09, 7.84, 5.69], "O41": [0.86, 4.46, 4.18], "O42": [3.58, 0.94, 7.33], "O43": [8.44, 3.21, 11.34], "O44": [5.76, 6.49, 1.13], "O45": [10.09, 4.33, 3.09], "O46": [8.73, 1.11, 3.95], "O47": [5.36, 5.22, 5.94], "O48": [4.18, 8.35, 2.67], "O49": [6.08, 4.64, 9.6], "O50": [1.18, 0.4, 10.26], "O51": [10.3, 9.67, 4.11], "O52": [8.26, 2.51, 8.84], "O53": [4.23, 1.44, 2.59], "O54": [9.02, 9.31, 6.89], "O55": [5.28, 0.24, 5.3], "O56": [1.52, 2.73, 6.12], "O57": [1.11, 7.37, 3.73], "O58": [2.7, 3.57, 2.29], "O59": [9.91, 3.28, 6.23], "O60": [3.58, 7.83, 8.31], "O61": [3.52, 6.88, 4.87], "O62": [9.04, 9.82, 9.95], "O63": [7.53, 8.25, 11.92], "Sr64": [7.97, 4.18, 5.0], "Sr65": [3.69, 2.02, 12.33], "Sr66": [10.15, 5.21, 7.72], "Sr67": [8.67, 10.24, 0.58], "Sr68": [9.08, 2.47, 1.73], "Sr69": [6.44, 10.2, 10.55], "Sr70": [2.88, 4.71, 5.82], "Sr71": [5.87, 6.55, 7.92], "Sr72": [1.45, 1.84, 8.29], "Sr73": [8.78, 0.91, 6.92], "Sr74": [6.44, 11.49, 3.05], "Sr75": [0.22, 8.78, 1.76], "Sr76": [10.63, 7.65, 10.56], "Sr77": [1.16, 4.5, 11.0], "Sr78": [7.72, 5.71, 11.25], "Sr79": [2.66, 0.68, 4.68], "Sr80": [0.17, 8.72, 6.07], "Sr81": [8.3, 8.18, 4.55], "Sr82": [3.26, 5.99, 1.32], "Sr83": [2.47, 9.2, 10.27], "Sr84": [4.75, 9.56, 6.96], "Ti85": [6.33, 5.07, 2.27], "Ti86": [11.11, 6.03, 4.12], "Ti87": [11.38, 2.72, 5.44], "Ti88": [5.36, 6.47, 4.74], "Ti89": [2.29, 6.6, 8.41], "Ti90": [4.55, 3.09, 3.28], "Ti91": [6.87, 2.4, 11.86], "Ti92": [0.91, 3.57, 2.28], "Ti93": [6.06, 8.39, 1.34], "Ti94": [9.81, 5.61, 1.68], "Ti95": [2.75, 8.32, 4.05], "Ti96": [10.36, 0.39, 3.93], "Ti97": [4.26, 4.02, 9.63], "Ti98": [9.67, 2.36, 10.08], "Ti99": [4.56, 1.1, 8.98], "Ti100": [6.92, 3.5, 8.09], "Ti101": [8.45, 8.73, 8.5], "Ti102": [3.23, 9.59, 1.41], "Ti103": [5.26, 1.64, 6.4], "Ti104": [10.87, 10.64, 9.9], "Ta105": [0.38, 0.63, 0.08]}}, "gap_in_hse06_ev": 4.63, "gap_in_r2scan_ev": 3.29, "levels": [{"charges": "+1/0", "above_valence_edge_in_hse06_ev": 3.81, "below_conduction_edge_in_hse06_ev": 0.82, "above_valence_edge_in_r2scan_ev": 3.07, "notes_on_hse06": ["Here a carrier lies mainly on the film's atoms beyond the defect's first neighbours at charge 0, in a trap that the film has anyway or that the defect made."]}, {"charges": "0/−1", "above_valence_edge_in_hse06_ev": 4.09, "below_conduction_edge_in_hse06_ev": 0.54, "above_valence_edge_in_r2scan_ev": 3.46, "notes_on_hse06": ["Here a carrier lies mainly on the film's atoms beyond the defect's first neighbours at charge 0 and −1, in a trap that the film has anyway or that the defect made."]}], "states_in_hse06": [{"charge": "+1", "unpaired_electrons": 0, "lowest_of_the_charges_tried_at_fermi_levels": "below 3.81 eV", "formation_energy_in_r2scan_ev": -1.79, "correction_included_in_hse06_ev": 0.19, "bonds_of_the_added_Ta": "O at 1.90, O at 1.94, O at 1.94, O at 1.96, O at 2.12, O at 2.17 Å", "unpaired_electrons_tried_in_either_method": [0], "starts": {"HSE06": 1, "r²SCAN": 6}, "largest_force_ev_per_angstrom": 0.039, "relaxed_positions_of_atoms_that_moved_over_0.15_angstrom": {"Sr68": [8.97, 2.53, 1.85]}}, {"charge": "0", "unpaired_electrons": 1, "carriers": "some trapped elsewhere in the film", "lowest_of_the_charges_tried_at_fermi_levels": "above 3.81 eV and below 4.09 eV", "formation_energy_in_r2scan_ev": 1.28, "bonds_of_the_added_Ta": "O at 1.90, O at 1.93, O at 1.95, O at 1.96, O at 2.12, O at 2.18 Å", "atoms_with_most_spin": [{"atom": "Ti86", "spin": 0.8, "from_the_added_atom_angstrom": 6.5, "bonds": "O at 1.78, O at 2.03, O at 2.06, O at 2.14, O at 2.18, O at 2.56 Å"}], "unpaired_electrons_tried_in_either_method": [1], "starts": {"HSE06": 2, "r²SCAN": 7}, "largest_force_ev_per_angstrom": 0.036, "relaxed_positions_of_atoms_that_moved_over_0.15_angstrom": {"O19": [9.87, 7.15, 2.64]}}, {"charge": "−1", "unpaired_electrons": 2, "carriers": "some trapped elsewhere in the film", "lowest_of_the_charges_tried_at_fermi_levels": "above 4.09 eV", "formation_energy_in_r2scan_ev": 4.75, "correction_included_in_hse06_ev": 0.08, "bonds_of_the_added_Ta": "O at 1.90, O at 1.91, O at 1.95, O at 1.96, O at 2.12, O at 2.19 Å", "atoms_with_most_spin": [{"atom": "Ti92", "spin": 0.84, "from_the_added_atom_angstrom": 3.8, "bonds": "O at 1.95, O at 1.98, O at 1.98, O at 2.04, O at 2.24, O at 2.24 Å"}, {"atom": "Ti86", "spin": 0.79, "from_the_added_atom_angstrom": 6.5, "bonds": "O at 1.80, O at 2.00, O at 2.07, O at 2.15, O at 2.20, O at 2.48 Å"}], "other_minima": [{"uncorrected_energy_over_this_in_hse06_ev": 0.56, "unpaired_electrons": 0}], "unpaired_electrons_tried_in_either_method": [0, 2], "starts": {"HSE06": 4, "r²SCAN": 12}, "largest_force_ev_per_angstrom": 0.046, "relaxed_positions_of_atoms_that_moved_over_0.15_angstrom": {"O3": [3.08, 4.86, 8.43], "O19": [9.83, 7.17, 2.63], "O21": [0.72, 2.47, 0.45], "O34": [9.9, 6.45, 5.42]}}]}